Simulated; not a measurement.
{"formula": "Ni2P2O7", "space_group": "C2/m", "property": "magnetic ordering temperature, exchange couplings and magnons", "method": {"name": "r²SCAN+U (U = 2.4 eV on Ni) fit to collinear orders' energies, with a classical Monte Carlo", "program": "The DFT code and UppASD 6.0.2", "known_error": "On oxides and fluorides with a U it was mostly too low, and came within a quarter of the measured ordering temperature for 7 of 9 in our first test but only 1 of 11 in a second, where it gave 0.1 to 2 times the measured one, and it was far too high for a ferromagnetic iodide."}, "notes": ["The couplings are from the energies of collinear orders, with the relaxed crystal held. 20 runs were made, in cells of up to 22 atoms. The k-meshes have 36 to 80 points.", "The Curie–Weiss temperature is much rougher than an ordering temperature, and can have the wrong sign where couplings compete.", "A coupling's neighbours are the number of such pairs that an atom of its first site has, on average.", "With the same couplings, quantum spins S would have mean-field and Curie–Weiss temperatures (S + 1)/S times as large as these classical ones.", "With a U the couplings and magnons may still be too strong. Classical spins order too low, which can hide that in the temperature.", "The remaining notes are on the crystal's structure and ground state.", "A real form can lie above another if it is made at high pressure or temperature. DFT can also misrank two forms, as r²SCAN puts rutile above anatase, and hcp Co above bcc.", "In our tests on oxides of divalent Mn or Ni, the gap in r²SCAN with a U was mostly too narrow, by up to 1.8 eV.", "r²SCAN+U can choose the wrong magnetic order, or give one to a crystal that really has none."], "caution": "Some of these results are doubtful; see the notes after them.", "values": {"neel_temperature_K": 9.4, "mean_field_temperature_K": 17, "curie_weiss_temperature_K": -14, "model_keeps_the_order": true, "magnon_bandwidth_meV": 6.8, "fastest_magnon_speed_km_per_s": 2.0, "mean_spins_with_what_they_induce_μB": {"Ni": 2.0}, "chief_couplings": [{"pair": "Ni–Ni", "distance_Å": 3.08, "neighbours": 1, "spins": "parallel", "J_meV": 1.21}, {"pair": "Ni–Ni", "distance_Å": 3.38, "neighbours": 2, "spins": "opposed", "J_meV": -1.41}, {"pair": "Ni–Ni", "distance_Å": 4.47, "neighbours": 2, "spins": "parallel", "J_meV": -0.01}, {"pair": "Ni–Ni", "distance_Å": 5.0, "neighbours": 2, "spins": "opposed", "J_meV": 0.09}, {"pair": "Ni–Ni", "distance_Å": 5.18, "neighbours": 1, "spins": "parallel", "J_meV": -0.81}, {"pair": "Ni–Ni", "distance_Å": 5.43, "neighbours": 2, "spins": "parallel", "J_meV": 0.1}, {"pair": "Ni–Ni", "distance_Å": 6.4, "neighbours": 4, "spins": "opposed", "J_meV": -0.35}, {"pair": "Ni–Ni", "distance_Å": 6.43, "neighbours": 2, "spins": "parallel", "J_meV": -0.01}, {"pair": "Ni–Ni", "distance_Å": 6.84, "neighbours": 2, "spins": "parallel", "J_meV": -0.09}]}, "structure": {"cell": {"a": 6.434, "b": 8.254, "c": 4.472, "beta": 102.87}, "sites": [["Ni", "4g", 0, 0.3135, 0], ["P", "4i", 0.2206, 0, 0.4079], ["O", "2c", 0, 0, 0.5], ["O", "4i", 0.3796, 0, 0.7171], ["O", "8j", 0.2298, 0.154, 0.2234]], "relaxed_in": "r²SCAN+U (U = 2.4 eV on Ni)", "starting_structure": "a calculated one from the Materials Project"}, "ground_state": {"method": "r²SCAN+U", "program": "dft", "energy_above_hull_meV_per_atom": 10, "magnetic_order": "antiferromagnetic"}, "notes_on_the_results": {"notes": ["They are fitted to E = −Σ J e·e over pairs of unit vectors, so a positive J favours parallel spins. There are 11 couplings, out to 7.0 Å, which take in those of longer bonds. Of the couplings, 2 are too small to tell from none, and taken as none. The fit has no separate term for one bond within that reach. The fit misses the energies by 0.00 meV per spin, where those energies span 4.6 meV per spin.", "All of one atom's couplings add up to: Ni +4.41 meV. In such a sum each counts as positive where it favours this order. In the model, parallel spins lie 4.0 meV per spin above this order, with the structure held.", "This order isn't quite stable in the model, but cooling it in UppASD finds nothing that is lower by a thousandth of its energy.", "In one direction its order has next to no stiffness, since its layers or chains are hardly coupled or since couplings cancel, and a lone layer or chain of such spins never quite orders. So the Monte Carlo's figure is only an estimate: the temperature at which the order spreads across the finite sample that was simulated, or across one of its layers. Whether and where the real crystal orders would depend on its anisotropy and on quantum fluctuations, which are left out.", "The magnons are from linear spin-wave theory without anisotropy. The long waves' speed in the slowest direction couldn't be settled.", "The remaining notes are on the crystal's structure and ground state.", "The crystal lies 10 meV per atom above another structure of this formula, a measured one (COD 1007247) in space group P2_1/c."]}, "run_times": {"this_property": ["r²SCAN+U single point, 13 runs (spin-polarised): from 11 s (22 atoms, 36 k-points) to 37 s (22 atoms, 40 k-points) on 4 vCPUs (AMD EPYC), summing to 4.5 min.", "r²SCAN+U single point, 7 runs (22 atoms, spin-polarised): from 6 s (40 k-points) to 18 s (48 k-points) on 16 vCPUs (AMD EPYC), summing to 67 s.", "UppASD, classical Heisenberg Monte Carlo temperature scan with the model's ground state and spin waves (4 spins and 36 couplings per cell, supercells of some thousands of spins): 91 s on 16 vCPUs (AMD EPYC).", "Together these used 60 vCPU-minutes."]}}